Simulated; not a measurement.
{"formula": "V3Au2", "space_group": "I4/mmm", "property": "phonon-limited electrical resistivity", "method": {"name": "An attempt at harmonic phonons and their coupling to each spin's electrons by linear response in PBEsol, without spin–orbit coupling", "program": "dft", "known_error": "It leaves out magnons and disorder of the spins, and in our tests it gave 0.24 to 0.79 times the measured resistivities of seven magnets that are ordered at 300 K, and Fe's current a polarisation of 21%, against 77% measured in a film (arXiv:2412.20531)."}, "notes": ["It's in PBEsol since we don't run r²SCAN's linear response on magnets.", "The remaining notes are on the crystal's structure and ground state.", "r²SCAN can give a metal moments that are too large, or that the real one lacks, and can choose the wrong order."], "structure": {"cell": {"a": 3.114, "c": 15.664}, "sites": [["V", "2a", 0, 0, 0], ["V", "4e", 0, 0, 0.4126], ["Au", "4e", 0, 0, 0.1897]], "relaxed_in": "r²SCAN", "starting_structure": "a calculated one from the Open Quantum Materials Database"}, "values": {"resistivity_300K_microohm_cm": null}, "ground_state": {"method": "r²SCAN", "program": "dft", "energy_above_hull_meV_per_atom": 16, "magnetic_order": "antiferromagnetic"}, "notes_on_the_results": {"notes": ["No value is given. PBEsol loses its moments, so the response would be of another state than the ground state's. Either state may be the real one."]}, "run_times": {"this_property": ["PBEsol single point, 3 runs (10 atoms): from 21 s (75 k-points, spin-polarised) to 50 s (576 k-points, spin-polarised) on 4 vCPUs (Intel Xeon), summing to 1.7 min.", "PBEsol relaxation (10 atoms, 280 k-points, 7 steps): 29 s on 4 vCPUs (Intel Xeon).", "Together these used 8.6 vCPU-minutes."]}}